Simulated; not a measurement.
{"formula": "TiAu2Zn", "space_group": "Fm-3m", "property": "surface energy and work function", "of": {"face": "(1 1 1)", "termination": "half a plane of Zn, with Au at 0.92 Å beneath it as cut"}, "method": {"name": "r²SCAN on a slab", "program": "dft", "known_error": "In our r²SCAN tests, work functions were 0.2 eV too low on average and up to 0.7 (37 faces of 16 crystals), and five elements' mean surface energies within 21% of measurement; compounds' are untested."}, "notes": ["The surface stress is rough: in our test on one face of a metal, it went from 0.8 to 1.9 N/m with the mesh and the thickness.", "The cut leaves half of one plane on each side, and a face that ends in a whole plane can have very different values.", "The cut breaks 22.7 Au–Zn (2.76 Å), 17.0 Au–Au (3.19 Å), 17.0 Ti–Zn (3.19 Å) and 11.4 Ti–Au (2.76 Å) bonds per nm², for the two new faces together.", "The slab is bare and stoichiometric. A learned potential (PET-OMat) chose its cut and starting positions, from which r²SCAN relaxed it. A reconstruction may have been missed, and no other thickness was tried.", "The values leave out spin–orbit coupling."], "structure": {"cell": {"a": 6.376}, "sites": [["Ti", "4a", 0, 0, 0], ["Au", "8c", 0.25, 0.25, 0.25], ["Zn", "4b", 0.5, 0.5, 0.5]], "relaxed_in": "r²SCAN", "starting_structure": "a calculated one from the Materials Project", "slab": {"atoms": 32, "thickness_A": 14.7, "surface_cell": {"a": 4.51, "b": 7.81, "gamma": 90.0}}}, "values": {"surface_energy_J_per_m2": 1.28, "work_function_eV": 4.75, "tensile_surface_stress_averaged_over_directions_N_per_m": 1.2, "outer_atoms_move_out_from_slab_middle_A": {"Zn": -0.39}}, "ground_state": {"method": "r²SCAN", "program": "dft", "energy_above_hull_meV_per_atom": 18, "magnetic_order": "none"}, "notes_on_the_results": {"notes": ["Another cut of this face gives 1.39 J/m², as the mean of its two sides."]}, "run_times": {"this_property": ["The learned potential PET-OMat, first guess at the structure, which DFT may not use (4 atoms): 8 s on 4 vCPUs (Intel Xeon).", "The learned potential PET-OMat, screening and relaxations of candidate slabs, 3 runs (at most 112 atoms): from 26 s (1 face) to 86 s (8 faces) on 16 vCPUs, summing to 2.4 min.", "r²SCAN relaxation in a fixed cell, 5 runs (cell with vacuum): from 13 s (16 atoms, 64 k-points, 5 steps) to 46 s (40 atoms, 32 k-points, 6 steps) on 16 vCPUs (AMD EPYC), summing to 2.1 min.", "r²SCAN single point, 4 runs (cell with vacuum): from 19 s (20 atoms, 144 k-points) to 54 s (40 atoms, 72 k-points) on 16 vCPUs (AMD EPYC), summing to 2.1 min.", "r²SCAN single point, 6 runs: from 47 s (4 atoms, 3,024 k-points) to 2.2 min (8 atoms, 1,512 k-points) on 4 vCPUs (Intel Xeon), summing to 8.3 min.", "Together these used 2.3 vCPU-hours.", "These runs were for 5 cuts of its faces together."]}}